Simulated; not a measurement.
{"series": "Binding of HO₂⁻, to give Mn(II) with n × peroxide, at a net charge of +2 − n", "what_changes": "the number of ligands, n", "about": "These values are gathered from the members' own records, and the series may have further members that aren't given here. A pair of members is compared in the methods that have both. The methods disagree on it if two put it in opposite orders, each by more than any stated margin, and it's otherwise too close to tell if one is within that margin. Signs are counted likewise. A percentage is null where the mean size is within the margin. Agreement between methods doesn't show that they're right.", "quantities": [{"quantity": "log₁₀ K of binding, with 12 outer waters", "methods_and_checks": ["Single points in def2-TZVPD and SMD water, with any CCSD(T) in a local approximation (DLPNO) and near its basis limit, on B3LYP-D4's structures and vibrations of the lowest forms that a learned potential proposed, at 25 °C. Any CCSD(T) has ωB97M-V's outer waters. All methods share their arrangements, which scatter by about 6 kJ/mol a solute, so small differences between members may be chance. Against 553 binding constants that were measured, or follow from measured constants, ωB97M-V's values with 12 outer waters were 2.5 powers of ten off on average (50% of their mean size), with a mean error of +1.8. The other methods' average misses were: PBE0-D3(BJ) 3.3, r²SCAN-D4 2.9, CCSD(T) 2.5 (on 131). Between like-charged cases that differ only in the ion or the ligand, the 2741 changes were off by 67% of their measured mean size, and 92% of the 1754 of a power of ten or more had the right sign. Within one oxidation state, the 2708 changes were off by 67% of their measured mean size, and 92% of the 1736 of a power of ten or more had the right sign. The check of ωB97M-V, whose marks were 2 powers of ten, 50% and 85%, was missed."], "members": [{"member": "n = 1", "note": "[Mn(H₂O)₆]²⁺ + HO₂⁻ ⇌ [Mn(HO₂)(H₂O)₅]⁺ + H₂O.", "ωB97M-V": 3.3, "PBE0-D3(BJ)": 3.0, "r²SCAN-D4": 3.1}, {"member": "n = 2", "note": "[Mn(HO₂)(H₂O)₅]⁺ + HO₂⁻ ⇌ [Mn(HO₂)₂(H₂O)₄] + H₂O.", "ωB97M-V": 0.1, "PBE0-D3(BJ)": 0.3, "r²SCAN-D4": -0.1}, {"member": "n = 3", "note": "[Mn(HO₂)₂(H₂O)₄] + HO₂⁻ ⇌ [Mn(HO₂)₃(H₂O)₃]⁻ + H₂O.", "ωB97M-V": 1.3, "PBE0-D3(BJ)": 1.5, "r²SCAN-D4": 1.1}], "agreement": {"margin": 0.5, "all methods": {"on_each_member's_sign": {"agree": 2, "disagree": 0, "too_close_to_tell": 1}, "on_each_pair's_order": {"agree": 3, "disagree": 0}}, "PBE0-D3(BJ) against ωB97M-V": {"on_each_member's_sign": {"agree": 2, "disagree": 0, "too_close_to_tell": 1}, "on_each_pair's_order": {"agree": 3, "disagree": 0}, "mean_difference": 0.0333, "mean_absolute_difference_as_percent_of_the_mean_size": 14.9, "mean_absolute_difference_in_changes_between_members_as_percent_of_their_mean_size": 15.6}, "r²SCAN-D4 against ωB97M-V": {"on_each_member's_sign": {"agree": 2, "disagree": 0, "too_close_to_tell": 1}, "on_each_pair's_order": {"agree": 3, "disagree": 0}, "mean_difference": -0.2, "mean_absolute_difference_as_percent_of_the_mean_size": 12.8, "mean_absolute_difference_in_changes_between_members_as_percent_of_their_mean_size": 0.0}}}, {"quantity": "log₁₀ K of binding, with no outer waters", "methods_and_checks": ["Single points in def2-TZVPD and SMD water, with any CCSD(T) in a local approximation (DLPNO) and near its basis limit, on B3LYP-D4's structures and vibrations of the lowest forms that a learned potential proposed, at 25 °C. Each species' form was chosen by ωB97M-V, allowing for outer waters, and so needn't be its lowest without them, or in another method. Against 553 binding constants that were measured, or follow from measured constants, ωB97M-V's values with no outer waters were 9.3 powers of ten off on average (185% of their mean size), with a mean error of +9.3. The other methods' average misses were: PBE0-D3(BJ) 10.0, r²SCAN-D4 10.1, LC-ωPBE-D3(BJ) 10.4, CCSD(T) 9.1 (on 188). Between like-charged cases that differ only in the ion or the ligand, the 2741 changes were off by 121% of their measured mean size, and 93% of the 1754 of a power of ten or more had the right sign. Within one oxidation state, the 2708 changes were off by 120% of their measured mean size, and 93% of the 1736 of a power of ten or more had the right sign. The check of ωB97M-V, whose marks were 2 powers of ten, 50% and 85%, was missed."], "members": [{"member": "n = 1", "note": "[Mn(H₂O)₆]²⁺ + HO₂⁻ ⇌ [Mn(HO₂)(H₂O)₅]⁺ + H₂O.", "ωB97M-V": 9.2, "PBE0-D3(BJ)": 9.6, "r²SCAN-D4": 10.8, "LC-ωPBE-D3(BJ)": 9.0}, {"member": "n = 2", "note": "[Mn(HO₂)(H₂O)₅]⁺ + HO₂⁻ ⇌ [Mn(HO₂)₂(H₂O)₄] + H₂O.", "ωB97M-V": 6.7, "PBE0-D3(BJ)": 6.7, "r²SCAN-D4": 8.2, "LC-ωPBE-D3(BJ)": 6.2}, {"member": "n = 3", "note": "[Mn(HO₂)₂(H₂O)₄] + HO₂⁻ ⇌ [Mn(HO₂)₃(H₂O)₃]⁻ + H₂O.", "ωB97M-V": 4.7, "PBE0-D3(BJ)": 5.5, "r²SCAN-D4": 6.9, "LC-ωPBE-D3(BJ)": 4.6}], "agreement": {"margin": 0.5, "all methods": {"on_each_member's_sign": {"agree": 3, "disagree": 0}, "on_each_pair's_order": {"agree": 3, "disagree": 0}}, "PBE0-D3(BJ) against ωB97M-V": {"on_each_member's_sign": {"agree": 3, "disagree": 0}, "on_each_pair's_order": {"agree": 3, "disagree": 0}, "mean_difference": 0.4, "mean_absolute_difference_as_percent_of_the_mean_size": 5.8, "mean_absolute_difference_in_changes_between_members_as_percent_of_their_mean_size": 17.8}, "r²SCAN-D4 against ωB97M-V": {"on_each_member's_sign": {"agree": 3, "disagree": 0}, "on_each_pair's_order": {"agree": 3, "disagree": 0}, "mean_difference": 1.77, "mean_absolute_difference_as_percent_of_the_mean_size": 25.7, "mean_absolute_difference_in_changes_between_members_as_percent_of_their_mean_size": 15.6}, "LC-ωPBE-D3(BJ) against ωB97M-V": {"on_each_member's_sign": {"agree": 3, "disagree": 0}, "on_each_pair's_order": {"agree": 3, "disagree": 0}, "mean_difference": -0.267, "mean_absolute_difference_as_percent_of_the_mean_size": 3.9, "mean_absolute_difference_in_changes_between_members_as_percent_of_their_mean_size": 8.9}}}, {"quantity": "the product's shortest bond from the centre to that ligand, in Å", "methods_and_checks": ["B3LYP-D4 in C-PCM water, with no outer waters. Each species' form was chosen by ωB97M-V, allowing for outer waters, and so needn't be its lowest without them, or in another method."], "members": [{"member": "n = 1", "note": "In [Mn(HO₂)(H₂O)₅]⁺.", "B3LYP-D4": 2.076}, {"member": "n = 2", "note": "In [Mn(HO₂)₂(H₂O)₄].", "B3LYP-D4": 2.086}, {"member": "n = 3", "note": "In [Mn(HO₂)₃(H₂O)₃]⁻.", "B3LYP-D4": 2.081}]}]}